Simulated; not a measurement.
{"formula": "Y2Pt4Ga3", "space_group": "Cmce", "property": "optical response and colour of a metal", "method": {"name": "r²SCAN", "program": "dft", "known_error": "In our tests on 21 metals, its reflectance near 633 nm missed the measured one by 4 percentage points in the median, but by 19 to 28 in copper, TiN and AuAl₂, and in an earlier test by 38 in VN."}, "notes": ["The spectrum is that of independent particles, without local fields or spin–orbit coupling. The free electrons' damping isn't calculated, but taken as 0.1 eV. The transitions between bands are smeared by 0.1 eV, and their lifetimes, which would smooth peaks and dips, are left out.", "A reflectance is a flat surface's at normal incidence, and the colour is that of its mirror reflection in daylight. They and ε are means over polarisations. The film is free-standing and has that mean ε, and the sunlight is AM1.5G. The sphere is far smaller than the wavelength, and a value for a range is a mean over photon energy.", "The lowest plasmon is taken as the first energy at which ε₁ rises through zero with an ε₂ under 2, or under 5 if that zero is sharp. The strongest peak of energy loss can lie far higher. Over 8 eV ε₁ often grazes zero, so the plasmon can be many eV wide, and another zero could have counted. Its energy hasn't been tested against measurement."], "values": {"unscreened_plasma_energy_of_free_electrons_eV": 3.48, "least_unscreened_plasma_energy_over_polarisations_eV": 3.42, "polarisation_of_plasmon_and_onset": "none, as they are those of the mean ε", "lowest_plasmon_eV": 14.2, "interband_onset_eV": null, "reflectance_percent": {"450 nm": 44, "550 nm": 51, "633 nm": 53, "650 nm": 54}, "permittivity_at_633_nm": {"ε1": -1.4, "ε2": 17}, "interband_ε2": {"0.5 eV": 61, "0.75 eV": 51, "1 eV": 42, "1.25 eV": 27, "1.5 eV": 22, "2 eV": 17, "3 eV": 12, "5 eV": 7.6}, "plasmonic_quality_−ε1/ε2_at_633_nm": 0.08, "colour_CIELAB": {"L*": 77, "a*": 0, "b*": 7, "C*": 7}, "sunlight_absorbed_by_an_opaque_piece_percent": 42, "daylight_through_a_10_nm_film_percent": 28, "width_of_hyperbolic_range_eV": 0.0, "absorption_of_a_small_sphere_in_water_um2_per_um3": {"400 to 700 nm": 18, "700 to 1350 nm": 5.6}, "mean_interband_ε2_from_800_to_2500_nm": 39}, "structure": {"cell": {"a": 5.573, "b": 15.225, "c": 7.551}, "sites": [["Y", "8f", 0, 0.1069, 0.4089], ["Pt", "8e", 0.25, 0.4399, 0.25], ["Pt", "8f", 0, 0.1814, 0.0238], ["Ga", "4a", 0, 0, 0], ["Ga", "8e", 0.25, 0.269, 0.25]], "relaxed_in": "r²SCAN", "starting_structure": "a calculated one from the Alexandria database"}, "ground_state": {"method": "r²SCAN", "program": "dft", "energy_above_hull_meV_per_atom": 6, "magnetic_order": "none"}, "notes_on_the_results": {"notes": ["The free electrons' plasma energy is 3.48 eV (3.4 along a, 3.5 along b and 3.5 along c). The mean ε₁ first rises through zero at 2.74 eV, but with an ε₂ of 12 that is too damped to count as a plasmon. The lowest zero that is sharp, or has little loss, is the plasmon at 14.20 eV.", "The mean ε₂ of the transitions between bands is already over 1 at 0.3 eV, the lowest energy that is looked at, so no onset is given. A clear window, in which it stays under 1 just above the plasmon, is looked for only where the plasmon lies under 5 eV.", "At 633 nm, by axis, ε is 2.8 + 19i along a, −2.2 + 15i along b and −4.9 + 16i along c. Depending on the polarisation, it reflects 51% along a, 52% along b and 57% along c, a contrast of 6 points.", "The absorption of a small sphere of it in water has no strong, clear peak between 0.5 and 5 eV, but rises to 59 μm² per μm³ by 5 eV. The sphere's plasmon needs ε₁ near −3.5 and a small ε₂.", "From 3.05 eV to 5.96 eV, ε₁ is negative for one polarisation and positive for another, and that is the widest of several such stretches. But to count as hyperbolic it has to be larger in size than ε₂ in both, and no such range is 0.05 eV wide. Within that stretch it comes nearest at 4.12 eV, where ε is −1.6 + 9.3i along a, 1.8 + 10i along b and 0.04 + 11i along c."]}, "run_times": {"this_property": ["r²SCAN single point with independent-particle optics (18 atoms, 192 k-points, 96-point k-mesh for the optics, 289 bands, k·p interpolation between the k-points): 73 s on 16 vCPUs (AMD EPYC)."]}}